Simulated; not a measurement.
{"formula": "VCl2", "space_group": "P-3m1", "property": "relaxed structure and ground state", "method": {"name": "r²SCAN", "program": "VASP 6.6.1", "in_general": "The crystal is relaxed with density functional theory in VASP, a plane-wave PAW code, using r²SCAN, a meta-GGA functional, with spin. DFT starts from a learned potential's guess (PET-MAD or PET-OMat) where that lies near the starting structure, and from the starting structure too where the guess goes far. A few collinear magnetic orders are tried wherever a moment survives, and the relaxation keeps the starting symmetry unless such an order lowers it. All this is at 0 K, for perfectly ordered crystals, without zero-point energy, spin–orbit coupling, a Hubbard U or long-range dispersion forces. VASP gives the energies, forces and stresses, and our own optimiser moves the atoms and the cell, with the stress corrected for the finite cutoff."}, "caution": "Some of these results are doubtful; see the notes after them.", "values": {"volume_Å3_per_atom": 22.47, "density_g_per_cm3": 3.0, "formation_energy_eV_per_atom": -1.721, "cohesive_energy_eV_per_atom": 4.12, "band_gap_eV": 2.4, "least_direct_gap_eV": 2.42, "magnetic_order": "antiferromagnetic", "net_spin_moment_μB_per_formula_unit": 0.0, "largest_atomic_spin_moment_μB": 2.45}, "structure": {"cell": {"a": 3.576, "c": 6.089}, "sites": [["V", "1a", 0, 0, 0], ["Cl", "2d", "1/3", "2/3", 0.228]], "relaxed_in": "r²SCAN", "starting_structure": "a calculated one from the Materials Project", "before_relaxation": {"space_group": "P-3m1", "cell": {"a": 3.639, "c": 6.091}, "sites": [["V", "1a", 0, 0, 0], ["Cl", "2d", "1/3", "2/3", 0.2217]]}}, "measured": ["Measured at an unlisted temperature: a = 3.600 Å and c = 5.830 Å (Acta Chemica Scandinavica 13, 2146, 1959; COD 1528165). The relaxed volume is 3.0% larger. Only the cell is compared, since that entry's coordinates are uncertain."], "notes_on_the_results": {"notes": ["Relaxed VCl₂: space group P-3m1, 3 atoms in the primitive cell, 22.47 Å³ per atom, 3.00 g/cm³", "Neighbours: V has 6 Cl at 2.49 Å [VCl₆ octahedron]. Cl has 3 V at 2.49 Å. The shortest V–V distance is 3.58 Å.", "The strongest bonds, judged by their lengths, form layers, and the shortest contact between those is Cl–Cl at 3.90 Å.", "Formation energy: −1.721 eV per atom, from bcc V (space group Im-3m) and Cl₂ molecules.", "Cohesive energy: 4.12 eV per atom, from free atoms. The elements' own are V 4.65, Cl 1.28. These all leave out spin–orbit coupling, which usually lowers a free atom's energy more than a bound one's, and so would probably lower the crystal's cohesive energy by up to about 0.04 eV per atom.", "Magnetism: antiferromagnetic, with no net moment. Spins are opposed in 2/3 of the V–V pairs at 3.58 Å. The moments within atomic spheres, whose radii are about 0.4 of each atom's shortest bond and so grow with it, are V ±2.45 μB.", "This is the lowest state found from nine collinear starts. On the structure relaxed from parallel spins, rougher runs with fewer k-points give the states these energies in meV per V, by the share of V–V pairs that are opposed: 2/3 at 3.64 Å, half at 5.98 Å and 1/3 at 6.31 Å, −30; 2/3 at 3.64 Å, all at 5.98 Å and 1/3 at 6.31 Å, −30; 2/3 at 3.64 Å, none at 5.98 Å and 1/3 at 6.31 Å, −30; this order (2/3 at 3.64 Å, half at 5.98 Å and 2/3 at 6.31 Å), −30; parallel, 0. With each relaxed and with the full k-points, this state lies 45 meV per V below parallel spins. The order that is lowest in the list has no final run to set against this one, so the pattern of the opposed spins is in doubt. The list leaves out further states, from −29 up.", "By our own fit to the orders' energies, the V–V pairs at 3.64 Å favour opposed spins, yet this order has 1/3 of them parallel. So a non-collinear order, which this search leaves out, is likely to be lower on the undistorted crystal, although this order's distortion can make up for that.", "This order strains the crystal by up to 1.9%, which is averaged out in the structure above.", "Band gap (r²SCAN): 2.40 eV, indirect. The least direct gap is 2.42 eV. That is in the zone of the magnetic cell, which is 4 times as large as the crystal's primitive cell and folds its bands."], "on_the_method": {"caveats": ["The order that is lowest in the list has no final run to set against this one, so the pattern of the opposed spins is in doubt."]}}, "run_times": {"this_calculation": ["VASP, r²SCAN single point, 14 runs (light settings): from 24 s (3 atoms, 75 k-points, spin-polarised) to 6.3 min (12 atoms, 36 k-points, spin-polarised) on 4 vCPUs (Intel Xeon), summing to 28 min.", "VASP, r²SCAN single point (12 atoms, 48 k-points, spin-polarised, light settings): 3.6 min on 16 vCPUs (AMD EPYC).", "The learned potential PET-OMat, finite-difference Hessian to precondition DFT's relaxation, 6 runs: from 7 s to 12 s (both of those: 3 atoms) on 4 vCPUs (AMD EPYC), summing to 58 s.", "VASP, r²SCAN relaxation, 2 runs (3 atoms, spin-polarised): 4.0 min (75 k-points, 5 steps) and 4.5 min (320 k-points, 3 steps) on 4 vCPUs (Intel Xeon).", "VASP, r²SCAN relaxation, 4 runs (spin-polarised): from 2.4 min (6 atoms, 36 k-points, 4 steps) to 16 min (12 atoms, 128 k-points, 3 steps) on 16 vCPUs, summing to 35 min.", "VASP, r²SCAN single point with band energies (12 atoms, 128 k-points, bands at 123 k-points, spin-polarised): 17 min on 16 vCPUs (AMD EPYC).", "Together these used 17 vCPU-hours."]}}